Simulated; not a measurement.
{"material": "amorphous SiO₂/largely crystalline HfO₂ with an oxide layer of W, at 3.6×10¹⁴ cations/cm²", "family": "thinner and thicker dipole layers between amorphous silica and largely crystalline hafnia", "design": {"dopant": "W", "codopant": null, "share": 50, "cations": 4}, "added_cations_1e14_per_cm2": {"W": 3.63}, "method": "Learned potentials made this structure. NEP89 quenched the two films, and PET-MAD relaxed them, and then, with every mass set to 25 u, melted the middle of the stack at 5000 K, held it at 3200 K for 4.5 ps, cooled it to 1400 K in 9 ps and then to 100 K, and relaxed it. r²SCAN at 500 eV (PAW, Γ point, dipole correction) then relaxed it for up to 12 steps, towards 0.12 eV/Å. Atoms tagged 0 stayed where the potentials put them, and those tagged 2 moved as one body. The undoped stacks' and crystalline oxides' values were calculated beforehand in the DFT code, with the same PAW files. A threshold shift is the vacuum step of a blank, which is the same stack with a layer of HfO₂, less this stack's. The blank's layer has as many cations as this one. What HSE06 adds to the blank is taken from a blank with eight. No cell was tested for whether bonds still join the silica to the hafnia.", "check_against_measurements": "At this dose the method failed its check. With La, Al and Y, mean shifts from the blank were 0.165 V off, where predicting no shift gives 0.166, though the three came out in the measured order. From the stack with no layer, which wasn't the check's zero, they were 0.05 V off. The measured values were interpolated or scaled from other doses, and the other elements and quantities are unchecked at this one. No measured shift was compared for W.", "limits": "There is no silicon channel, gate metal or fixed charge, and the layer was put at the interface by hand. The potentials have no explicit long-range electrostatics. PET-MAD's energies favour large dipoles more than r²SCAN's do, so it probably exaggerates differences between layers. The slab's free faces can set its gap. The melt's height is fixed by an assumed volume for each oxide, which the added thickness mostly repeats.", "note": "This is one small glass. Its step scatters from glass to glass by 0.6 to 1.2 V, depending on the layer, so only the mean of many is a prediction. A state's shares are as the DFT code divides it among the atoms, and another division would give other shares.", "zero_of_the_shifts": "The blank only adds HfO₂ to HfO₂, which should shift nothing, yet its vacuum step lies 0.21 ± 0.05 V from that of the stack with no layer, for an unknown cause. So the zero of these shifts is unsure by about that much, and those from the blank were mostly more negative than the measured ones. This layer's mean shift is negative from the blank and positive from the stack with no layer, so the calculation doesn't show which way it moves a threshold.", "threshold_shift_of_all_cells_V": {"mean": -0.189, "standard_error": 0.075, "cells": 126, "mean_from_the_stack_with_no_layer": 0.023}, "left_out_of_the_mean_because": "the gap was under 0.2 eV", "r2SCAN": {"vacuum_step_hafnia_less_silica_eV": -2.758, "slab_gap_eV": 0.15, "highest_filled_state_shares": {"O": 0.92, "Si": 0.07, "Hf": 0.0, "W": 0.01}, "lowest_empty_state_shares": {"O": 0.4, "Si": 0.0, "Hf": 0.05, "W": 0.54}, "threshold_shift_V": 1.226, "largest_force_left_eV_per_angstrom": 0.082, "dopants": {"W": {"effective_coordination_number": 4.32, "oxygen_bond_angstrom": 1.825, "share_of_its_oxygens_on_Si": 0.22, "share_of_its_oxygens_on_Hf": 0.61}}, "Si_O_Si_bridges": 44, "oxygens_on_one_Si": 8, "O_O_bonds": 0}, "structure_from_the_learned_potentials": {"cell_angstrom": [10.5, 10.5, 29.0], "elements": "O O O O O O Si O Si Si Si O O O O O Si Si Si O O O O O O Si Si Si O O O Si O O O O Si O O O O Si O O O O Si Si O O Si Si O O Si O O O O O Si Si Si Si O O O Si O O O Si O O Hf O O Hf Hf Hf O O O Hf O O O O Hf O O O Hf O O Hf O O O O Hf O Hf O O Hf O O O O O O Hf Hf Hf O Hf Hf O O O Hf Hf O Hf O O O Hf O Hf O O O O O O O O Hf Hf O O Hf O O O W O W O O O O O O W W O O", "tags": "0100011001001011101011011001110111101000011011110111000011000001101010102222111211211221221221212221112212222111221111111222111212112121212222111111111111111111", "positions_angstrom": [[2.609, 7.785, 8.442], [10.308, 4.867, 13.722], [5.663, 5.964, 8.659], [4.306, 8.141, 6.494], [8.296, 1.01, 6.331], [8.653, 8.573, 11.896], [9.054, 2.389, 11.053], [8.242, 5.737, 7.654], [5.286, 4.387, 8.593], [9.491, 3.504, 13.98], [10.488, 8.053, 6.608], [6.395, 3.799, 7.584], [5.255, 0.551, 18.311], [2.153, 3.563, 5.874], [4.998, 3.883, 10.103], [1.011, 9.55, 9.899], [3.609, 3.942, 10.942], [8.825, 5.439, 6.168], [1.271, 8.043, 9.333], [3.838, 4.085, 7.931], [5.208, 1.021, 10.56], [3.557, 3.865, 17.594], [0.274, 1.742, 6.164], [10.178, 3.426, 10.407], [6.027, 8.36, 11.93], [6.728, 1.001, 6.661], [0.624, 3.317, 6.408], [4.642, 8.822, 12.65], [7.593, 7.127, 9.979], [9.85, 0.914, 10.962], [6.477, 1.127, 8.289], [5.925, 0.147, 9.417], [1.821, 6.46, 13.233], [7.118, 9.746, 10.053], [10.096, 7.558, 13.921], [6.797, 8.0, 7.678], [0.97, 3.196, 9.465], [1.538, 8.068, 6.09], [9.853, 0.628, 8.358], [2.889, 5.972, 6.419], [6.051, 10.086, 6.237], [2.544, 6.696, 11.798], [3.703, 2.633, 11.946], [4.785, 4.361, 5.514], [4.245, 10.394, 12.553], [3.518, 5.402, 11.654], [4.695, 1.349, 12.037], [0.266, 0.483, 9.696], [9.567, 6.902, 5.87], [2.243, 3.946, 10.097], [7.332, 8.42, 10.945], [9.188, 8.816, 13.389], [9.976, 4.324, 5.838], [4.895, 9.647, 8.559], [7.15, 6.618, 8.471], [6.222, 2.207, 5.677], [4.721, 8.536, 14.246], [1.454, 7.026, 10.614], [7.487, 4.775, 5.405], [0.604, 3.731, 7.962], [3.409, 4.463, 6.397], [5.507, 8.925, 7.24], [6.265, 3.812, 5.963], [0.525, 6.254, 14.134], [3.454, 8.012, 11.94], [0.049, 7.833, 8.26], [1.411, 1.621, 9.47], [2.859, 7.511, 6.859], [2.842, 3.869, 14.91], [9.984, 9.557, 6.259], [8.964, 2.811, 12.668], [9.77, 0.587, 6.751], [8.84, 3.545, 21.581], [1.847, 8.796, 21.588], [7.09, 10.209, 22.066], [3.59, 1.15, 23.595], [0.101, 4.512, 19.789], [3.231, 0.498, 17.802], [2.046, 3.741, 19.312], [5.342, 2.297, 23.169], [1.4, 1.07, 16.618], [1.154, 4.246, 17.437], [3.596, 8.841, 23.546], [8.507, 8.528, 16.342], [8.748, 6.458, 16.048], [1.843, 6.074, 21.778], [7.093, 6.4, 23.59], [3.667, 4.828, 19.957], [7.092, 4.959, 22.065], [1.843, 3.546, 21.584], [8.719, 4.645, 17.672], [5.345, 3.543, 21.582], [3.591, 10.209, 22.07], [4.074, 7.403, 19.396], [8.842, 8.794, 21.584], [5.001, 7.822, 15.994], [0.094, 6.4, 23.593], [5.341, 0.822, 21.781], [7.092, 1.151, 23.591], [0.971, 6.083, 15.738], [10.375, 5.893, 17.561], [8.291, 3.939, 15.035], [8.841, 2.297, 23.166], [3.593, 3.592, 23.54], [6.713, 7.572, 19.566], [1.844, 7.545, 23.17], [1.842, 0.824, 21.78], [0.092, 1.152, 23.593], [3.594, 6.398, 23.591], [6.207, 5.525, 17.57], [7.084, 10.136, 19.89], [2.159, 1.803, 18.974], [0.092, 10.211, 22.069], [3.592, 4.959, 22.065], [8.522, 8.631, 19.576], [1.315, 6.735, 18.693], [5.471, 5.824, 19.442], [0.06, 0.288, 18.096], [7.193, 5.002, 20.034], [3.563, 9.945, 19.885], [5.665, 1.798, 13.394], [5.343, 7.546, 23.166], [1.842, 2.297, 23.168], [0.091, 8.842, 23.544], [5.292, 9.083, 19.194], [6.978, 1.198, 16.101], [9.38, 1.848, 18.631], [8.842, 0.821, 21.778], [2.19, 8.261, 19.529], [5.34, 8.794, 21.582], [7.182, 1.01, 18.238], [6.948, 2.731, 18.938], [5.343, 6.071, 21.776], [8.616, 9.961, 17.933], [7.09, 8.842, 23.541], [7.616, 2.417, 10.464], [7.092, 3.593, 23.543], [10.403, 9.737, 19.884], [0.089, 3.593, 23.54], [0.092, 4.961, 22.066], [8.843, 7.546, 23.169], [8.843, 6.073, 21.779], [1.756, 9.586, 18.109], [8.666, 3.625, 19.432], [10.206, 9.864, 16.152], [7.999, 8.925, 14.481], [6.404, 6.288, 15.154], [5.643, 2.005, 15.223], [5.86, 3.686, 15.714], [7.348, 5.176, 16.147], [2.098, 0.35, 14.19], [9.348, 7.558, 18.148], [4.131, 9.058, 17.31], [3.708, 6.291, 16.24], [6.642, 8.522, 17.002], [10.437, 2.344, 14.692], [0.593, 0.621, 14.914], [2.685, 4.78, 16.339], [4.188, 1.375, 15.98], [10.09, 10.172, 13.604]]}, "structure_after_r2SCAN": {"cell_angstrom": [10.5, 10.5, 29.0], "elements": "O O O O O O Si O Si Si Si O O O O O Si Si Si O O O O O O Si Si Si O O O Si O O O O Si O O O O Si O O O O Si Si O O Si Si O O Si O O O O O Si Si Si Si O O O Si O O O Si O O Hf O O Hf Hf Hf O O O Hf O O O O Hf O O O Hf O O Hf O O O O Hf O Hf O O Hf O O O O O O Hf Hf Hf O Hf Hf O O O Hf Hf O Hf O O O Hf O Hf O O O O O O O O Hf Hf O O Hf O O O W O W O O O O O O W W O O", "tags": "0100011001001011101011011001110111101000011011110111000011000001101010102222111211211221221221212221112212222111221111111222111212112121212222111111111111111111", "positions_angstrom": [[2.609, 7.785, 8.442], [10.091, 4.844, 13.633], [5.663, 5.964, 8.659], [4.306, 8.141, 6.494], [8.296, 1.01, 6.331], [8.608, 8.5, 11.858], [8.973, 2.286, 10.962], [8.242, 5.737, 7.654], [5.286, 4.387, 8.593], [9.372, 3.417, 13.873], [10.488, 8.053, 6.608], [6.395, 3.799, 7.584], [5.139, 0.263, 18.175], [2.153, 3.563, 5.874], [4.963, 3.9, 10.11], [1.038, 9.534, 9.894], [3.563, 3.92, 10.926], [8.825, 5.439, 6.168], [1.269, 8.032, 9.318], [3.838, 4.085, 7.931], [5.127, 0.985, 10.51], [3.423, 3.757, 17.433], [0.274, 1.742, 6.164], [10.104, 3.35, 10.354], [5.958, 8.329, 11.871], [6.728, 1.001, 6.661], [0.624, 3.317, 6.408], [4.57, 8.779, 12.579], [7.58, 7.096, 9.98], [9.839, 0.848, 10.934], [6.477, 1.127, 8.289], [5.93, 0.148, 9.403], [1.637, 6.434, 13.166], [7.106, 9.736, 10.05], [9.951, 7.548, 14.025], [6.797, 8.0, 7.678], [0.93, 3.168, 9.456], [1.538, 8.068, 6.09], [9.853, 0.628, 8.358], [2.889, 5.972, 6.419], [6.051, 10.086, 6.237], [2.453, 6.64, 11.769], [3.647, 2.597, 11.918], [4.785, 4.361, 5.514], [4.149, 10.342, 12.491], [3.435, 5.352, 11.701], [4.61, 1.297, 11.971], [0.278, 0.457, 9.682], [9.567, 6.902, 5.87], [2.187, 3.942, 10.102], [7.281, 8.394, 10.909], [9.08, 8.795, 13.344], [9.976, 4.324, 5.838], [4.895, 9.647, 8.559], [7.15, 6.618, 8.471], [6.222, 2.207, 5.677], [4.675, 8.494, 14.179], [1.397, 6.978, 10.573], [7.487, 4.775, 5.405], [0.604, 3.731, 7.962], [3.409, 4.463, 6.397], [5.507, 8.925, 7.24], [6.265, 3.812, 5.963], [0.357, 6.192, 14.069], [3.368, 7.948, 11.933], [0.049, 7.833, 8.26], [1.413, 1.606, 9.472], [2.859, 7.511, 6.859], [2.708, 3.692, 14.746], [9.984, 9.557, 6.259], [8.907, 2.685, 12.584], [9.77, 0.587, 6.751], [8.691, 3.225, 21.416], [1.698, 8.476, 21.422], [6.942, 9.889, 21.901], [3.442, 0.83, 23.43], [-0.059, 4.262, 19.612], [3.12, 0.24, 17.666], [1.923, 3.514, 19.109], [5.193, 1.977, 23.004], [1.298, 0.885, 16.518], [1.01, 3.988, 17.247], [3.447, 8.521, 23.381], [8.446, 8.334, 16.169], [8.602, 6.233, 15.926], [1.695, 5.754, 21.613], [6.944, 6.08, 23.425], [3.528, 4.549, 19.815], [6.943, 4.639, 21.899], [1.694, 3.226, 21.418], [8.544, 4.394, 17.529], [5.196, 3.223, 21.417], [3.443, 9.889, 21.904], [3.928, 7.131, 19.246], [8.693, 8.474, 21.419], [4.925, 7.621, 15.844], [-0.055, 6.08, 23.427], [5.192, 0.502, 21.615], [6.944, 0.831, 23.425], [0.833, 5.91, 15.647], [10.226, 5.609, 17.45], [8.113, 3.752, 14.892], [8.692, 1.977, 23.0], [3.445, 3.272, 23.375], [6.581, 7.287, 19.414], [1.696, 7.225, 23.005], [1.694, 0.504, 21.614], [-0.057, 0.832, 23.428], [3.445, 6.078, 23.426], [6.038, 5.396, 17.396], [6.956, 9.847, 19.742], [2.118, 1.587, 18.832], [-0.056, 9.891, 21.903], [3.444, 4.639, 21.899], [8.382, 8.336, 19.407], [1.239, 6.42, 18.534], [5.315, 5.551, 19.277], [-0.062, 0.035, 17.956], [7.027, 4.704, 19.871], [3.419, 9.664, 19.734], [5.607, 1.689, 13.324], [5.194, 7.226, 23.001], [1.694, 1.977, 23.003], [-0.057, 8.522, 23.378], [5.159, 8.8, 19.051], [6.869, 0.967, 15.981], [9.248, 1.579, 18.501], [8.694, 0.501, 21.613], [2.042, 7.994, 19.347], [5.192, 8.474, 21.416], [7.058, 0.721, 18.091], [6.799, 2.448, 18.762], [5.194, 5.751, 21.61], [8.511, 9.688, 17.806], [6.941, 8.522, 23.375], [7.536, 2.279, 10.418], [6.944, 3.273, 23.377], [10.295, 9.435, 19.739], [-0.059, 3.273, 23.374], [-0.057, 4.641, 21.9], [8.694, 7.226, 23.004], [8.694, 5.753, 21.613], [1.633, 9.334, 17.937], [8.508, 3.346, 19.258], [10.077, 9.763, 16.011], [7.851, 8.909, 14.389], [6.273, 6.078, 14.936], [5.535, 1.81, 15.143], [5.719, 3.485, 15.669], [7.188, 4.993, 15.981], [1.98, 0.378, 14.036], [9.297, 7.324, 18.0], [4.015, 8.782, 17.191], [3.565, 6.122, 15.985], [6.577, 8.286, 16.852], [10.347, 2.329, 14.664], [0.491, 0.588, 14.802], [2.529, 4.632, 16.152], [4.074, 1.164, 15.883], [9.993, 10.141, 13.512]]}, "run_times": ["melt and quench of 2 cells with the learned potential PET-MAD, 64 runs (160 atoms): 2,167 to 4,503 s each on 4 vCPUs (AMD EPYC, Intel Xeon).", "r²SCAN relaxation, 128 runs (160 atoms): 120 to 863 s each on 16 vCPUs (AMD EPYC, Intel Xeon).", "HSE06 single point, 4 runs (160 atoms): 440 to 1,287 s each on 16 vCPUs (AMD EPYC, Intel Xeon)."]}